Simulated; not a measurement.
{"formula": "MnNiIrAl", "space_group": "F-43m", "property": "plasma frequency and Fermi velocity", "method": {"name": "r²SCAN", "program": "The DFT code and BoltzTraP2 26.3.1", "known_error": "In our tests on 28 metals, its plasma frequencies missed the measured ones by 13% in the median and were mostly too high, most of all in the magnets Fe and FeSn, at 1.7 and 2.6 times the measured."}, "notes": ["BoltzTraP2 interpolated the bands from 145 irreducible k-points. The sums over the Fermi surface are at 300 K, without spin–orbit coupling. The plasma frequency is Drude's, unscreened. All electrons are taken to have one mean free path λ, which isn't calculated. Correlations that make electrons heavier are left out.", "These are the figures of the magnetic order that is given, and can change much with that order.", "The remaining notes are on the crystal's structure and ground state.", "r²SCAN can give a metal moments that are too large, or that the real one lacks, and can choose the wrong order."], "structure": {"cell": {"a": 5.936}, "sites": [["Mn", "4a", 0, 0, 0], ["Ni", "4c", 0.25, 0.25, 0.25], ["Ir", "4d", 0.75, 0.75, 0.75], ["Al", "4b", 0.5, 0.5, 0.5]], "relaxed_in": "r²SCAN", "starting_structure": "a calculated one from the Alexandria database"}, "values": {"plasma_frequency_eV": 5.09, "rms_fermi_velocity_1e5_m_per_s": 7.71, "resistivity_times_mean_free_path_1e-16_ohm_m2": 15.9, "spin_polarisation_of_current_percent": 98}, "ground_state": {"method": "r²SCAN", "program": "dft", "energy_above_hull_meV_per_atom": 12, "magnetic_order": "ferromagnetic"}, "notes_on_the_results": {"notes": ["The mean plasma frequency is 5.07 eV for the majority spin and 0.46 eV for the minority spin, which add in squares. In these sums the two spins have 0.18 and 0.03 states per eV and atom, with root-mean-square velocities of 8.38 and 1.74 × 10⁵ m/s. With one relaxation time, the current's spin polarisation is 98%, in favour of the majority spin."]}, "run_times": {"this_property": ["r²SCAN single point with band energies, 3 runs (4 atoms, 16×16×16 k-mesh, spin-polarised): from 10 s (bands at 56 k-points) to 19 s (bands at 320 k-points) on 4 vCPUs (AMD EPYC), summing to 39 s.", "BoltzTraP2, band interpolation and Boltzmann transport, 2 runs (4 atoms, 8 bands): 19 s (145 irreducible k-points) and 22 s (56 irreducible k-points) on 4 vCPUs (Intel Xeon).", "Together these used 5.3 vCPU-minutes."]}}